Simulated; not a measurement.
{"capacitor": "A film of tetragonal (P4mm) BaTiO₃ (001), 17 cation planes thick, ending in TiO₂, at the polar bulk's lattice, on SrO-ended SrRuO₃(001) and under TiN(001)", "model": "It's a periodic stack at 0 K, which starts as one domain with abrupt, coherent interfaces, though the search may move their outermost anions. The two electrodes' slabs touch across the cell's boundary, which shorts the capacitor. The cell's area is 15.7 Å², each plane has 1 of the film's cations, and the electrodes are strained onto it. All but three planes at each face of the film move sideways as one, so in its middle the octahedra can't tilt, nor the film polarise in its plane. Each electrode is centred on the fourfold axis of a simple perovskite's cell, and the stack is held to whatever symmetry it has.", "method": "Plane-wave PAW DFT in VASP 6.6.1 at 520 eV, with 9 irreducible k-points, Gaussian smearing of 0.15 eV and no spin. For each face the learned potential PET-MAD proposed structures, from the registries that keep a simple perovskite's fourfold axis, at one orientation of the electrode. PET-MAD alone chose the two electrodes' registry on each other. The whole stack's atoms and its third cell vector were then relaxed in r²SCAN+rVV10, with PET-MAD proposing the steps. Every other method is a single point on that structure. A barrier is the distance from the Fermi level to the film's band edge, extrapolated to its outermost cations along the straight line of the electrostatic potential at its middle's atoms, whose slope is the field. In a polar (001) fluorite that line is fitted with a tail from each face, which falls to 31% a plane, so its field is the one that the middle would have without the faces' distortions. r²SCAN+rVV10's edges are those of a crystal that repeats the film's middle, on a Γ-centred mesh and without spin–orbit coupling. Each other method's edges are those, moved by its difference from r²SCAN+rVV10 in the bulk. r²SCAN+rVV10, PBEsol, LDA and RPBE, whose gaps are too small, are each self-consistent in the whole stack, as is TASK, whose gap is wider. The values with HSE06's edges keep r²SCAN+rVV10's potential and Fermi level in the stack. The polarisation is the Berry phase of the crystal that repeats the middle, and the displacement field adds the electrons' response to the film's field, by PBEsol's optical permittivity. A layer's offset is null where it lacks a fifth or more of the bulk's anions. A contact is a pair within 1.2 times the sum of its covalent radii, and isn't a bond where anions lie between two metals.", "known_errors": "These ideal interfaces miss our marks against measured ones, which are rough, oxidised and full of defects. Our 52 barriers with HSE06's edges are a mean of 0.6 eV (28%) off, counting three that we couldn't calculate as wholly wrong, and their changes between electrodes 0.47 eV (94%), with 71% of signs right. In GaN the Fermi level always came out too near the valence band, by up to 1.2 eV. In our own tests, HSE06 in the whole stack differed from its edges alone by a mean of 0.15 eV, and by up to 0.7 (25%). An electrode twice as thick moved two stacks' barriers by up to 0.07 eV (3%), and Quantum ESPRESSO matched VASP's PBEsol barriers to a mean of 0.01 eV (under 1%). The barriers' changes on switching also miss our mark. Eight are a mean of 0.7 eV (130%) from measured ones, which is worse than guessing no change. SrRuO₃'s screening length on BaTiO₃ is 2.1 and 3.4 times two measured ones. An electrode twice as thick moved two stacks' changes by 0.05 eV (14 and 10%). Faces of nearly the same energy can have very different barriers, and the search can miss a lower one. Between HfO₂, Hf₀.₅Zr₀.₅O₂ and ZrO₂ on one electrode, beyond the usual shift between those films, 30% of the barriers differed by over 0.25 eV (14% of their mean), and the worst by 2.5 eV, which can reverse the change on switching. So such a difference may come from the face that was found, and not from the film or electrode.", "numerical_checks": {"polarised_upwards": "The relaxation took 10 DFT points, and left a largest force of 0.034 eV/Å. A single point with spin ended with moments of up to 1.34 µB, on Ru, and an energy 0.669 eV a cell lower. A finer k-mesh moves PBEsol's barriers by up to 0.073 eV (4.0% of its gap), and the voltage across the film from -0.018 to -0.058 V. Spin moves r²SCAN+rVV10's barriers by up to 0.116 eV (5.2% of its gap), and the voltage across the film from -0.097 to 0.041 V (by 142%).", "polarised_downwards": "The relaxation took 12 DFT points, and left a largest force of 0.010 eV/Å. A single point with spin ended with moments of up to 1.33 µB, on Ru, and an energy 0.671 eV a cell lower. A finer k-mesh moves PBEsol's barriers by up to 0.070 eV (3.8% of its gap), and the voltage across the film from 0.035 to -0.019 V (by 153%). Spin moves r²SCAN+rVV10's barriers by up to 0.140 eV (6.3% of its gap), and the voltage across the film from -0.040 to 0.110 V (by 371%)."}, "doubts": ["Some of these results are doubtful; see the notes after them."], "the_film's_bulk": {"lattice": "stress-free", "atoms_in_its_cell": 5, "that_cell's_r²SCAN+rVV10_edges_A": [3.965, 3.965, 4.061], "angles_deg": [90.0, 90.0, 90.0], "gaps_eV": {"r²SCAN+rVV10": 2.23, "PBEsol": 1.83, "LDA": 1.78, "RPBE": 1.91, "TASK": 2.62, "HSE06": 3.33}, "the_polar_phase's_r²SCAN+rVV10_polarisation_across_the_film_uC_per_cm2": 34.4, "its_PBEsol_optical_permittivity": 5.65}, "the_bottom_electrode": {"crystal": "cubic perovskite SrRuO₃", "face": "SrO-ended SrRuO₃(001)", "r²SCAN+rVV10_bulk_a_b_c_A": [3.919, 3.919, 3.919], "principal_strains_to_fit_the_film_percent": [1.2, 1.2], "atomic_planes": 7, "atoms_in_its_first_plane": {"Sr": 1, "O": 1}}, "the_top_electrode": {"crystal": "rock-salt TiN", "face": "TiN(001)", "r²SCAN+rVV10_bulk_a_b_c_A": [4.222, 4.222, 4.222], "principal_strains_to_fit_the_film_percent": [-6.1, -6.1], "atomic_planes": 5, "atoms_in_its_first_plane": {"Ti": 2, "N": 2}}, "polarised_upwards": {"outcome": "Its polarisation reversed.", "between_the_outermost_cation_planes_A": 32.52, "upward_field_in_the_film_MV_per_cm": {"LDA": 0.0}, "r²SCAN+rVV10_in_the_middle": {"upward_polarisation_of_its_structure_at_no_field_uC_per_cm2": -35.3, "upward_displacement_field_uC_per_cm2": -35.5, "strain_across_the_film_percent": 0.2}, "r²SCAN+rVV10_cation_planes_from_the_bottom": {"height_A": [0.0, 2.06, 4.03, 6.13, 8.1, 10.2, 12.17, 14.27, 16.24, 18.34, 20.3, 22.41, 24.37, 26.47, 28.45, 30.53, 32.52], "cations'_offset_above_their_layer's_anions_A": [-0.11, -0.14, -0.14, -0.13, -0.15, -0.13, -0.14, -0.13, -0.14, -0.13, -0.15, -0.13, -0.15, -0.14, -0.15, -0.13, -0.15], "that_offset_in_the_bulk_A": [0.14, 0.13, 0.14, 0.13, 0.14, 0.13, 0.14, 0.13, 0.14, 0.13, 0.14, 0.13, 0.14, 0.13, 0.14, 0.13, 0.14], "states_at_the_Fermi_level_per_eV_and_cation": [0.074, 0.0015, 0.0041, 4.3e-05, 0.0022, 3.1e-05, 0.0025, 4.1e-05, 0.0035, 6.1e-05, 0.0053, 8.4e-05, 0.0068, 0.00022, 0.017, 0.0023, 0.19], "cations'_mean_Bader_charge_e": [2.27, 1.56, 2.29, 1.56, 2.29, 1.56, 2.28, 1.56, 2.29, 1.56, 2.29, 1.56, 2.28, 1.56, 2.29, 1.57, 2.19]}, "r²SCAN+rVV10_interfaces": {"bottom": {"outermost_cations_to_the_electrode's_first_plane_A": 1.87, "that_plane's_buckling_A": 0.13, "outermost_non-metals'_heights_beyond_those_cations_A": {"O": [-0.11, -0.11]}, "contacts_from_the_film_to_the_electrode": [{"pair": "Ti–O", "per_nm2": 6.4, "shortest_and_mean_A": [1.81, 1.81]}, {"pair": "O–Sr", "per_nm2": 25.4, "shortest_and_mean_A": [2.85, 2.85]}, {"pair": "Ti–Sr", "per_nm2": 25.4, "shortest_and_mean_A": [3.41, 3.41]}, {"pair": "Ba–Sr", "per_nm2": 6.4, "shortest_and_mean_A": [4.0, 4.0]}], "Bader_charge_of_the_electrode's_nearer_half_e_per_nm2": 0.17, "outermost_non-metals'_mean_Bader_charges_e": {"O": -1.32}, "search": "Of 2 structures relaxed on PET-MAD, no other was distinct and low enough to try in DFT."}, "top": {"outermost_cations_to_the_electrode's_first_plane_A": 2.22, "that_plane's_buckling_A": 0.22, "outermost_non-metals'_heights_beyond_those_cations_A": {"O": [0.12, 0.18]}, "contacts_from_the_film_to_the_electrode": [{"pair": "O–Ti", "per_nm2": 12.7, "shortest_and_mean_A": [2.01, 2.03]}, {"pair": "Ti–N", "per_nm2": 6.4, "shortest_and_mean_A": [2.16, 2.16]}, {"pair": "Ti–Ti", "per_nm2": 25.4, "shortest_and_mean_A": [2.91, 2.95]}], "Bader_charge_of_the_electrode's_nearer_half_e_per_nm2": 2.46, "outermost_non-metals'_mean_Bader_charges_e": {"O": -1.28}, "search": "Of 4 structures relaxed on PET-MAD, no other was distinct and low enough to try in DFT."}}, "r²SCAN+rVV10_structure": {"formula": "Ti19O36Ba8N10Sr4Ru3", "cell_A": [[3.965, 0.0, 0.0], [0.0, 3.965, 0.0], [0.0, 1.983, 59.757]], "atoms_x_y_z_A": "O 1.98 1.98 -13.84; Sr 0.00 0.00 -13.21; O 0.00 1.98 -11.74; O 1.98 0.00 -11.74; Ru 1.98 1.98 -11.63; O 1.98 1.98 -9.69; Sr 0.00 0.00 -9.55; O 0.00 1.98 -7.73; O 1.98 0.00 -7.73; Ru 1.98 1.98 -7.71; Sr 0.00 0.00 -5.77; O 1.98 1.98 -5.77; Ru 1.98 1.98 -3.81; O 0.00 1.98 -3.75; O 1.98 0.00 -3.75; Sr 0.00 0.00 -1.94; O 1.98 1.98 -1.81; Ti 1.98 1.98 0.00; O 1.98 0.00 0.11; O 0.00 1.98 0.11; Ba 0.00 0.00 2.06; O 1.98 1.98 2.20; Ti 1.98 1.98 4.03; O 1.98 0.00 4.18; O 0.00 1.98 4.18; Ba 0.00 0.00 6.13; O 1.98 1.98 6.26; Ti 1.98 1.98 8.10; O 1.98 0.00 8.24; O 0.00 1.98 8.24; Ba 0.00 0.00 10.20; O 1.98 1.98 10.33; Ti 1.98 1.98 12.17; O 1.98 0.00 12.31; O 0.00 1.98 12.31; Ba 0.00 0.00 14.27; O 1.98 1.98 14.40; Ti 1.98 1.98 16.24; O 1.98 0.00 16.38; O 0.00 1.98 16.38; Ba 0.00 0.00 18.34; O 1.98 1.98 18.47; Ti 1.98 1.98 20.30; O 1.98 0.00 20.45; O 0.00 1.98 20.45; Ba 0.00 0.00 22.41; O 1.98 1.98 22.54; Ti 1.98 1.98 24.37; O 1.98 0.00 24.52; O 0.00 1.98 24.52; Ba 0.00 0.00 26.47; O 1.98 1.98 26.61; Ti 1.98 1.98 28.45; O 0.00 1.98 28.59; O 1.98 0.00 28.60; Ba 0.00 0.00 30.53; O 1.98 1.98 30.66; Ti 1.98 1.98 32.52; O 0.00 1.98 32.64; O 1.98 0.00 32.69; Ti 0.00 1.98 34.65; N 1.98 1.98 34.67; Ti 1.98 0.00 34.75; N 0.00 0.00 34.87; Ti 1.98 1.98 36.82; N 1.98 0.00 36.90; N 0.00 1.98 36.96; Ti 0.00 0.00 36.97; Ti 1.98 0.00 39.00; N 1.98 1.98 39.10; N 0.00 0.00 39.11; Ti 0.00 1.98 39.21; N 1.98 0.00 41.22; Ti 0.00 0.00 41.25; N 0.00 1.98 41.30; Ti 1.98 1.98 41.33; Ti 0.00 1.98 43.27; N 1.98 1.98 43.53; N 0.00 0.00 43.57; Ti 1.98 0.00 44.13"}}, "polarised_downwards": {"outcome": "It stays polar, with 100% of the bulk's polarisation across its middle.", "between_the_outermost_cation_planes_A": 32.43, "barriers_at_the_bottom_and_top_eV": {"r²SCAN+rVV10": {"for_electrons": [0.1, 0.06]}, "PBEsol": {"for_electrons": [-0.02, 0.01]}, "LDA": {"for_electrons": [-0.04, 0.01]}, "RPBE": {"for_electrons": [0.0, 0.04]}, "TASK": {"for_electrons": [0.18, 0.14]}, "PBEsol_on_a_finer_k-mesh": {"for_electrons": [0.04, 0.03]}, "r²SCAN+rVV10_with_spin": {"for_electrons": [-0.04, 0.07]}}, "r²SCAN+rVV10_in_the_middle": {"upward_polarisation_of_its_structure_at_no_field_uC_per_cm2": -34.3, "upward_displacement_field_uC_per_cm2": -34.3, "strain_across_the_film_percent": -0.1}, "r²SCAN+rVV10_cation_planes_from_the_bottom": {"height_A": [0.0, 2.06, 4.03, 6.12, 8.08, 10.18, 12.15, 14.24, 16.2, 18.3, 20.26, 22.36, 24.32, 26.41, 28.38, 30.46, 32.43], "cations'_offset_above_their_layer's_anions_A": [-0.1, -0.13, -0.14, -0.13, -0.14, -0.13, -0.14, -0.13, -0.14, -0.13, -0.14, -0.13, -0.14, -0.13, -0.14, -0.12, -0.14], "that_offset_in_the_bulk_A": [-0.14, -0.13, -0.14, -0.13, -0.14, -0.13, -0.14, -0.13, -0.14, -0.13, -0.14, -0.13, -0.14, -0.13, -0.14, -0.13, -0.14], "states_at_the_Fermi_level_per_eV_and_cation": [0.073, 0.0015, 0.0036, 3.1e-05, 0.00088, 1.1e-05, 0.00078, 1.2e-05, 0.00095, 1.5e-05, 0.0011, 2.3e-05, 0.0019, 0.00016, 0.012, 0.0021, 0.19], "cations'_mean_Bader_charge_e": [2.28, 1.56, 2.29, 1.56, 2.29, 1.56, 2.29, 1.56, 2.29, 1.56, 2.29, 1.56, 2.29, 1.56, 2.29, 1.57, 2.18]}, "r²SCAN+rVV10_interfaces": {"bottom": {"outermost_cations_to_the_electrode's_first_plane_A": 1.87, "that_plane's_buckling_A": 0.13, "outermost_non-metals'_heights_beyond_those_cations_A": {"O": [-0.1, -0.1]}, "contacts_from_the_film_to_the_electrode": [{"pair": "Ti–O", "per_nm2": 6.4, "shortest_and_mean_A": [1.81, 1.81]}, {"pair": "O–Sr", "per_nm2": 25.4, "shortest_and_mean_A": [2.84, 2.84]}, {"pair": "Ti–Sr", "per_nm2": 25.4, "shortest_and_mean_A": [3.41, 3.41]}, {"pair": "Ba–Sr", "per_nm2": 6.4, "shortest_and_mean_A": [3.99, 3.99]}], "Bader_charge_of_the_electrode's_nearer_half_e_per_nm2": 0.19, "outermost_non-metals'_mean_Bader_charges_e": {"O": -1.32}, "search": "Of 2 structures relaxed on PET-MAD, no other was distinct and low enough to try in DFT."}, "top": {"outermost_cations_to_the_electrode's_first_plane_A": 2.21, "that_plane's_buckling_A": 0.23, "outermost_non-metals'_heights_beyond_those_cations_A": {"O": [0.12, 0.17]}, "contacts_from_the_film_to_the_electrode": [{"pair": "O–Ti", "per_nm2": 12.7, "shortest_and_mean_A": [2.01, 2.03]}, {"pair": "Ti–N", "per_nm2": 6.4, "shortest_and_mean_A": [2.15, 2.15]}, {"pair": "Ti–Ti", "per_nm2": 25.4, "shortest_and_mean_A": [2.91, 2.95]}], "Bader_charge_of_the_electrode's_nearer_half_e_per_nm2": 2.46, "outermost_non-metals'_mean_Bader_charges_e": {"O": -1.28}, "search": "Of 4 structures relaxed on PET-MAD, no other was distinct and low enough to try in DFT."}}, "r²SCAN+rVV10_structure": {"formula": "Ti19O36Ba8Sr4Ru3N10", "cell_A": [[3.965, 0.0, 0.0], [0.0, 3.965, 0.0], [0.0, 1.983, 59.715]], "atoms_x_y_z_A": "O 1.98 1.98 -13.85; Sr 0.00 0.00 -13.22; O 0.00 1.98 -11.75; O 1.98 0.00 -11.75; Ru 1.98 1.98 -11.64; O 1.98 1.98 -9.70; Sr 0.00 0.00 -9.55; O 0.00 1.98 -7.73; O 1.98 0.00 -7.73; Ru 1.98 1.98 -7.71; Sr 0.00 0.00 -5.77; O 1.98 1.98 -5.77; Ru 1.98 1.98 -3.81; O 0.00 1.98 -3.75; O 1.98 0.00 -3.75; Sr 0.00 0.00 -1.94; O 1.98 1.98 -1.81; Ti 1.98 1.98 0.00; O 1.98 0.00 0.10; O 0.00 1.98 0.10; Ba 0.00 0.00 2.06; O 1.98 1.98 2.19; Ti 1.98 1.98 4.03; O 1.98 0.00 4.17; O 0.00 1.98 4.17; Ba 0.00 0.00 6.12; O 1.98 1.98 6.25; Ti 1.98 1.98 8.08; O 1.98 0.00 8.23; O 0.00 1.98 8.23; Ba 0.00 0.00 10.18; O 1.98 1.98 10.31; Ti 1.98 1.98 12.15; O 1.98 0.00 12.29; O 0.00 1.98 12.29; Ba 0.00 0.00 14.24; O 1.98 1.98 14.37; Ti 1.98 1.98 16.20; O 1.98 0.00 16.34; O 0.00 1.98 16.34; Ba 0.00 0.00 18.30; O 1.98 1.98 18.42; Ti 1.98 1.98 20.26; O 1.98 0.00 20.40; O 0.00 1.98 20.40; Ba 0.00 0.00 22.36; O 1.98 1.98 22.49; Ti 1.98 1.98 24.32; O 1.98 0.00 24.46; O 0.00 1.98 24.46; Ba 0.00 0.00 26.41; O 1.98 1.98 26.54; Ti 1.98 1.98 28.38; O 0.00 1.98 28.51; O 1.98 0.00 28.52; Ba 0.00 0.00 30.46; O 1.98 1.98 30.57; Ti 1.98 1.98 32.43; O 0.00 1.98 32.55; O 1.98 0.00 32.60; Ti 0.00 1.98 34.56; N 1.98 1.98 34.59; Ti 1.98 0.00 34.66; N 0.00 0.00 34.78; Ti 1.98 1.98 36.73; N 1.98 0.00 36.82; Ti 0.00 0.00 36.88; N 0.00 1.98 36.88; Ti 1.98 0.00 38.92; N 1.98 1.98 39.03; N 0.00 0.00 39.03; Ti 0.00 1.98 39.13; N 1.98 0.00 41.14; Ti 0.00 0.00 41.16; N 0.00 1.98 41.23; Ti 1.98 1.98 41.27; Ti 0.00 1.98 43.20; N 1.98 1.98 43.47; N 0.00 0.00 43.50; Ti 1.98 0.00 44.08"}}, "notes_on_the_results": {"doubts": ["The top electrode is strained by up to 6.1%.", "With the film polarised upwards, it didn't keep its starting state throughout. Its polarisation reversed.", "With the film polarised upwards, spin moves r²SCAN+rVV10's barriers by up to 0.116 eV (5.2% of its gap), and the voltage across the film from -0.097 to 0.041 V (by 142%).", "With the film polarised upwards, in r²SCAN+rVV10 a band edge at a face is past the Fermi level, so carriers have spilled into the film. ", "With the film polarised downwards, a finer k-mesh moves PBEsol's barriers by up to 0.070 eV (3.8% of its gap), and the voltage across the film from 0.035 to -0.019 V (by 153%).", "With the film polarised downwards, spin moves r²SCAN+rVV10's barriers by up to 0.140 eV (6.3% of its gap), and the voltage across the film from -0.040 to 0.110 V (by 371%).", "With the film polarised downwards, in r²SCAN+rVV10 a band edge at a face is within 0.3 eV of the Fermi level or past it, so carriers may spill into the film and screen it more than they would with the true gap.", "With the film polarised downwards, the top face's electron barrier hardly rises from PBEsol to r²SCAN+rVV10, though the gap does, so electrons in the film probably pin it, and its value with HSE06's edges may be too high."]}, "run_times": ["r²SCAN+rVV10 relaxation of the film's bulk crystal in VASP (5 atoms): 494 s on 32 vCPUs (AMD EPYC).", "r²SCAN+rVV10, PBEsol, LDA, RPBE, TASK band edges of the film's bulk crystal in VASP (5 atoms): 51 s on 32 vCPUs (AMD EPYC).", "HSE06 band edges of the film's bulk crystal in VASP (5 atoms): 881 s on 32 vCPUs (AMD EPYC).", "r²SCAN+rVV10 Berry phases and PBEsol optical permittivity of the film's bulk crystal in VASP (5 atoms): 1,003 s on 32 vCPUs (AMD EPYC).", "r²SCAN+rVV10 relaxation of an electrode's bulk crystal in VASP, 2 runs (5 to 8 atoms): 482 to 752 s each on 16 vCPUs (AMD EPYC).", "search for an interface's structure with the learned potential PET-MAD, 4 runs (35 to 38 atoms): 31 to 37 s each on 8 vCPUs (AMD EPYC, Intel Xeon).", "search for the contact between two electrodes with the learned potential PET-MAD (37 atoms): 80 s on 32 vCPUs (AMD EPYC).", "first relaxation of a capacitor with the learned potential PET-MAD, 2 runs (80 atoms): 13 to 16 s each on 8 vCPUs (AMD EPYC).", "r²SCAN+rVV10 relaxation of a capacitor in VASP, with steps from PET-MAD, 4 runs (80 atoms): 1,679 to 4,682 s each on 32 vCPUs (AMD EPYC, Intel Xeon).", "r²SCAN+rVV10 single point of a capacitor in VASP, with Bader charges by critic2, 2 runs (80 atoms): 1,021 to 1,319 s each on 32 vCPUs (AMD EPYC, Intel Xeon).", "PBEsol, LDA, RPBE single points of a capacitor in VASP, 2 runs (80 atoms): 1,256 to 1,612 s each on 32 vCPUs (AMD EPYC, Intel Xeon).", "PBEsol single point of a capacitor in VASP, 2 runs (80 atoms): 846 to 1,087 s each on 32 vCPUs (AMD EPYC, Intel Xeon).", "r²SCAN+rVV10 single point of a capacitor with spin in VASP, 2 runs (80 atoms): 2,575 to 4,088 s each on 32 vCPUs (AMD EPYC).", "TASK single point of a capacitor in VASP, 2 runs (80 atoms): 1,247 to 1,444 s each on 32 vCPUs (AMD EPYC, Intel Xeon).", "r²SCAN+rVV10 band edges and Berry phase of a crystal that repeats the film's middle in VASP, 2 runs (5 atoms): 99 to 101 s each on 32 vCPUs (AMD EPYC, Intel Xeon)."]}